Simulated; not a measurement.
{"series": "Core levels of the products of the adsorption of O2 on Ru(0001)", "what_changes": "how the surface is ended", "about": "These values are gathered from the members' own records, and the series may have further members that aren't given here. A pair of members is compared in the methods that have both. The methods disagree on it if two put it in opposite orders, each by more than any stated margin, and it's otherwise too close to tell if one is within that margin. Signs are counted likewise. A percentage is null where the mean size is within the margin. Agreement between methods doesn't show that they're right.", "quantities": [{"quantity": "O 1s binding energy from the Fermi level, in eV", "methods_and_checks": ["Plane-wave PAW DFT in VASP 6.6.1, as the difference of total energies with and without a core hole, corrected on a surface for the hole's periodic images. Each functional takes the same structure, which r²SCAN+rVV10 in our DFT code relaxed, mostly from a learned potential's proposal. Each element's binding energies are tied to one measured line, so the functionals' agreement on their size shows little, and it's their changes between members that test them. The runs have a frozen core, and on our test molecules r²SCAN's 2p shifts of Al, Si, P and S were on average 6 to 7% larger than all-electron PySCF's, by up to 0.6 eV, and some metals' were off by as large a share or more. A small shift whose initial- and final-state parts nearly cancel can be off by a larger one. A member with unlike atoms of an element gives the sort that its note names. Unless the quantity names an element, that atom can be of another element from one member to the next, as the one that binds comes first. Outside metals each face has its own zero, its vacuum level, so a change of binding energy between faces includes that of their potentials, and spectra wouldn't show it as it stands. Members can differ in their site and coverage, and their own records have the known errors."], "members": [{"member": "bare Ru(0001)", "note": "1s of O, bonded to 3 Ru of the surface", "r²SCAN": 530.15, "RPBE": 530.27, "PBEsol": 530.49}, {"member": "Ru(0001), with a full layer of H in fcc hollows", "note": "1s of O in HO2, bonded to O, and to 2 Ru of the surface", "r²SCAN": 531.35, "RPBE": 531.32, "PBEsol": 531.52}, {"member": "Ru(0001), with a quarter layer of O in hcp hollows (2×2)", "note": "1s of O, bonded to 3 Ru of the surface", "r²SCAN": 529.86, "RPBE": 530.02, "PBEsol": 530.25}], "agreement": {"margin": 0.1, "all methods": {"on_each_member's_sign": {"agree": 3, "disagree": 0}, "on_each_pair's_order": {"agree": 3, "disagree": 0}}, "RPBE against r²SCAN": {"on_each_member's_sign": {"agree": 3, "disagree": 0}, "on_each_pair's_order": {"agree": 3, "disagree": 0}, "mean_difference": 0.0833, "mean_absolute_difference_as_percent_of_the_mean_size": 0.0, "mean_absolute_difference_in_changes_between_members_as_percent_of_their_mean_size": 12.8}, "PBEsol against r²SCAN": {"on_each_member's_sign": {"agree": 3, "disagree": 0}, "on_each_pair's_order": {"agree": 3, "disagree": 0}, "mean_difference": 0.3, "mean_absolute_difference_as_percent_of_the_mean_size": 0.1, "mean_absolute_difference_in_changes_between_members_as_percent_of_their_mean_size": 14.8}}}, {"quantity": "shift from the substrate's own line, of a surface atom that the species has changed, in eV", "methods_and_checks": ["Plane-wave PAW DFT in VASP 6.6.1, as the difference of total energies with and without a core hole, corrected on a surface for the hole's periodic images. Each functional takes the same structure, which r²SCAN+rVV10 in our DFT code relaxed, mostly from a learned potential's proposal. Each element's binding energies are tied to one measured line, so the functionals' agreement on their size shows little, and it's their changes between members that test them. The runs have a frozen core, and on our test molecules r²SCAN's 2p shifts of Al, Si, P and S were on average 6 to 7% larger than all-electron PySCF's, by up to 0.6 eV, and some metals' were off by as large a share or more. A small shift whose initial- and final-state parts nearly cancel can be off by a larger one. A member with unlike atoms of an element gives the sort that its note names. Unless the quantity names an element, that atom can be of another element from one member to the next, as the one that binds comes first. Outside metals each face has its own zero, its vacuum level, so a change of binding energy between faces includes that of their potentials, and spectra wouldn't show it as it stands. Members can differ in their site and coverage, and their own records have the known errors."], "members": [{"member": "bare Ru(0001)", "note": "3d5/2 of surface Ru bonded to 9 Ru, and to O of the species", "r²SCAN": -0.03, "RPBE": -0.04, "PBEsol": -0.03}, {"member": "Ru(0001), with a full layer of H in fcc hollows", "note": "3d5/2 of surface Ru bonded to 2 H and 9 Ru, and to O of the species", "r²SCAN": 0.01, "RPBE": 0.01, "PBEsol": 0.0}, {"member": "Ru(0001), with a quarter layer of O in hcp hollows (2×2)", "note": "3d5/2 of surface Ru bonded to O and 9 Ru, and to O of the species", "r²SCAN": 0.35, "RPBE": 0.32, "PBEsol": 0.33}], "agreement": {"margin": 0.1, "all methods": {"on_each_member's_sign": {"agree": 1, "disagree": 0, "too_close_to_tell": 2}, "on_each_pair's_order": {"agree": 2, "disagree": 0, "too_close_to_tell": 1}}, "RPBE against r²SCAN": {"on_each_member's_sign": {"agree": 1, "disagree": 0, "too_close_to_tell": 2}, "on_each_pair's_order": {"agree": 2, "disagree": 0, "too_close_to_tell": 1}, "mean_difference": -0.0133, "mean_absolute_difference_as_percent_of_the_mean_size": 10.3, "mean_absolute_difference_in_changes_between_members_as_percent_of_their_mean_size": 7.9}, "PBEsol against r²SCAN": {"on_each_member's_sign": {"agree": 1, "disagree": 0, "too_close_to_tell": 2}, "on_each_pair's_order": {"agree": 2, "disagree": 0, "too_close_to_tell": 1}, "mean_difference": -0.01, "mean_absolute_difference_as_percent_of_the_mean_size": 7.7, "mean_absolute_difference_in_changes_between_members_as_percent_of_their_mean_size": 5.3}}}]}